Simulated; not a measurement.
{"formula": "V2O3(SeO4)2", "space_group": "C2/c", "property": "point defect", "of": {"defect": "C on O's site", "site": ["O", "8f", 0.2445, 0.151, 0.2805]}, "method": {"name": "HSE06 supercell at one k-point, with the atoms held where r²SCAN left them after a search in PBEsol, and corrected for its size", "program": "VASP 6.6.1, with our DFT code for the band gap and the permittivities, and pydefect 0.10.1 for the correction"}, "notes": ["In such a compound of V, HSE06's gap may be too wide as well as too narrow, and the levels' depths err with it.", "The remaining notes are on the crystal's structure and ground state.", "In our tests on thirteen oxides of pentavalent V, the gap in r²SCAN was from 13% narrower than the measured one to 30% wider, and more often wider."], "caution": "Some of these results are doubtful; see the notes after them.", "structure": {"cell": {"a": 15.398, "b": 5.567, "c": 9.815, "beta": 111.54}, "sites": [["V", "8f", 0.1214, 0.0863, 0.2933], ["Se", "8f", 0.1467, 0.3647, 0.5995], ["O", "4e", 0, 0.1123, 0.25], ["O", "8f", 0.0909, 0.4059, 0.1254], ["O", "8f", 0.0956, 0.1095, 0.6181], ["O", "8f", 0.1474, 0.3634, 0.4306], ["O", "8f", 0.1514, 0.1157, 0.9113], ["O", "8f", 0.2445, 0.151, 0.2805]], "relaxed_in": "r²SCAN", "starting_structure": "a calculated one from the Materials Project"}, "values": {"host_band_gap_eV": 3.74, "stable_charges": [4, 2, 1, 0], "further_charges_may_be_stable": true, "transition_levels": [{"charges": "+4/+2", "above_valence_band_eV": 1.31, "below_conduction_band_eV": 2.42}, {"charges": "+2/+1", "above_valence_band_eV": 2.37, "below_conduction_band_eV": 1.37}, {"charges": "+1/0", "above_valence_band_eV": null, "below_conduction_band_eV": null}]}, "ground_state": {"method": "r²SCAN", "program": "our DFT code", "energy_above_hull_meV_per_atom": 28, "magnetic_order": "none"}, "notes_on_the_results": {"notes": ["Charges from +4 to −2 were calculated, in a supercell of 90 atoms whose images lie 9.8 Å apart. There, at one mean-value k-point, away from Γ, VASP relaxed 25 defect structures with PBEsol, and then, with r²SCAN, the best at each charge that the defect held. A relaxation stops, often at its first step in the second functional, once it is predicted to gain under 4 meV more in the first or 8 meV in the second, and that gain is counted. One that runs out of steps may have up to 50 meV left. The size correction (after Kumagai and Oba) uses a static permittivity of 7.6 to 17.9 by axis. Of three sites it is on the one that is lowest at a charge of −2, by 0.11 and 1.81 eV in PBEsol. Its other charges were started only there, and on another site its levels may differ. Of the six sites that O has, only three were calculated.", "VASP then ran HSE06 on four of the defect's structures and on the perfect cell, with the atoms held. Those are the states that were stable in r²SCAN or might become so, and the hybrid hasn't tested any other charge. The valence-band top is the perfect cell's highest level, moved by r²SCAN's step from its k-point to the true top, and the gap of 3.7 eV is HSE06's by our DFT code.", "As the Fermi level rises through the gap, the defect's charge goes from +4 to +2, then +1, then 0. (+4/+2) lies 1.31 eV above the valence-band top and 2.42 eV below the conduction-band bottom. It takes more than one electron at once (negative U), and there the charge +3 lies 0.39 eV higher. (+2/+1) lies 2.37 eV above the valence-band top and 1.37 eV below the conduction-band bottom. (+1/0) isn't settled: at a charge of 0, a further electron may well be held like the one before it, but this method can't show by how much. It isn't known whether the defect can turn negative.", "Counting from the valence-band top, the study from r²SCAN's energies, in the same gap, has (+4/+2) at 1.30 eV; (+2/+1) at 2.46 eV; (+1/0) not settled. That study's energy at a charge of +1 isn't plain r²SCAN's, whose self-interaction tends to spread a carrier. The trapped electron's energy is taken from its orbital, as calculated in the same structure without that carrier.", "At a charge of +1, with one unpaired electron and 74% of the atoms' spin on one V, it has 2 O at 1.17 Å, where O had 1 Se at 1.66 Å and 1 V at 1.98 Å (of which 1 V is now 3.35 Å away and 1 Se is now 3.14 Å away), and lies 2.7 Å off the site, and 3 O atoms have moved 1.3 to 1.6 Å off their sites. At a charge of +2, it has 2 O at 1.17 Å, where O had 1 Se at 1.66 Å and 1 V at 1.98 Å (of which 1 V is now 3.37 Å away and 1 Se is now 3.14 Å away), and lies 2.7 Å off the site, and 3 O atoms have moved 1.3 to 1.6 Å off their sites. At a charge of +4, it has 2 O at 1.17 Å, where O had 1 Se at 1.66 Å and 1 V at 1.98 Å (of which 1 V is now 3.23 Å away and 1 Se is now 3.07 Å away), and lies 1.9 Å off the site, and one O atom has moved 1.4 Å towards the defect's site.", "At a charge of +3, HSE06 leaves a force of 1.9 eV/Å, net of any in the perfect cell, on an atom of a localised state that misses being stable by 0.39 eV, so that state might gain up to some tenths of an eV by relaxing. With self-interaction taken out, the study in r²SCAN traps an electron 1.27 eV from the conduction-band bottom, at a charge of +1. Methods can differ by half an eV or more on such a carrier, even on one structure.", "No charge more positive than +4 was calculated, though it may reach one, so a level may be missing. At a charge of +1 and +2 it has moved so far that it is really an interstitial beside a vacancy. Only the nearest neighbours are listed, so longer bonds may be left out."], "on_the_method": {"known_error": "Only two deep acceptors' levels were checked, which were 0.06 and 0.13 eV deeper than measured."}}, "run_times": {"this_property": ["Our DFT code, r²SCAN single point (30 atoms, 30 k-points): 16 s on 4 vCPUs (Intel Xeon Platinum 8488C).", "Our DFT code, HSE06 single point with band energies (30 atoms, 30 k-points, bands at 2 k-points): 4.3 min on 16 vCPUs (AMD EPYC).", "Our DFT code, r²SCAN single point with band energies (30 atoms, 60 k-points, bands at 4 k-points): 10 s on 16 vCPUs (AMD EPYC).", "Our DFT code, r²SCAN DFPT Γ-point phonons, permittivity and Born charges with their ground state (30 atoms, 36 k-points, further k-points of its own for the field's response): 6 s on one H100 GPU.", "pydefect, finite-size charge corrections, 37 runs: 2 to 5 s each on 4 vCPUs, summing to 1.7 min.", "Its runs, timed or not, include those on the perfect crystal, and the semilocal search for the defect's structures."]}}